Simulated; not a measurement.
{"formula": "TiTa3S6", "space_group": "P6_322", "property": "electric field gradients and quadrupole couplings", "method": {"name": "r²SCAN", "program": "dft", "known_error": "These runs use the DFT code's usual PAW data, as the ground state did."}, "notes": ["The gradients are for atoms at rest. Vzz is the tensor's principal value of largest size. A coupling is the size of eQVzz/h, for the isotope's tabulated quadrupole moment Q (Stone, IAEA, INDC(NDS)-0833, 2021). A site's number counts its element's sites in the structure's order.", "Spin–orbit coupling is left out, which can move the gradients at and beside Ta. In our tests it moved some heavy elements' by next to nothing, and Bi's in Bi₂Se₃ by over half.", "The remaining notes are on the crystal's structure and ground state.", "Without a U, r²SCAN can turn an insulating sulfide or selenide with moments into a metal, as r²SCAN did GaV₄S₈ in our tests, though most such metals had no gap in HSE06 either.", "r²SCAN can give a metal moments that are too large, or that the real one lacks, and can choose the wrong order."], "caution": "Some of these results are doubtful; see the notes after them.", "structure": {"cell": {"a": 5.756, "c": 12.579}, "sites": [["Ti", "2c", "1/3", "2/3", 0.25], ["Ta", "2a", 0, 0, 0], ["Ta", "4f", "1/3", "2/3", 0.5018], ["S", "12i", 0.0014, 0.3331, 0.125]], "relaxed_in": "r²SCAN", "starting_structure": "a guess, made by putting other elements into another crystal's structure, and relaxing or resizing it with learned potentials"}, "values": {"sites": {"Ti": {"Vzz_1e21_V_per_m2": 5.1, "asymmetry": 0.59, "Vzz_axis": "at 45° to its shortest bond (to S)", "isotope": "49Ti", "quadrupole_coupling_size_MHz": 30.5, "highest_NQR_line_MHz": 6.29}, "Ta1": {"Vzz_1e21_V_per_m2": -7.05, "asymmetry": 0.02, "isotope": "181Ta", "quadrupole_coupling_size_MHz": 540, "highest_NQR_line_MHz": 116}, "Ta2": {"Vzz_1e21_V_per_m2": -7.98, "asymmetry": 0.12, "isotope": "181Ta", "quadrupole_coupling_size_MHz": 612, "highest_NQR_line_MHz": 131}, "S": {"Vzz_1e21_V_per_m2": 2.24, "asymmetry": 0.17, "isotope": "33S", "quadrupole_coupling_size_MHz": 3.75, "highest_NQR_line_MHz": 1.89}}}, "ground_state": {"method": "r²SCAN", "program": "dft", "energy_above_hull_meV_per_atom": 0, "magnetic_order": "ferromagnetic", "kind_of_order_is_decided_in_this_method": false}, "notes_on_the_results": {"notes": ["At Ta1, Ta2 and S, a coarser mesh of k-points may change the gradient by up to a quarter, or by 0.04 × 10²¹ V/m² where it is small.", "The gradients are those of the magnetic state, whose order, uneven filling of the orbitals or slight distortion can give a site a gradient or an asymmetry that the structure's symmetry forbids. Where it makes a site's atoms differ, the largest is given. Vzz runs from +2.15 to +2.24 at S. An NQR line leaves out the hyperfine field of that order, which would split it.", "The remaining notes are on the crystal's structure and ground state.", "The magnetic order is undecided, since the lowest states are too close to rank with confidence."]}, "run_times": {"this_property": ["r²SCAN single point with electric field gradients (20 atoms, 605 k-points, spin-polarised): 4.8 min on 16 vCPUs (Intel Xeon).", "r²SCAN single point with electric field gradients on a coarser k-mesh as a check (20 atoms, 252 k-points, spin-polarised): 3.4 min on 4 vCPUs (Intel Xeon).", "Together these used 90 vCPU-minutes."]}}